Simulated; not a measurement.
{"series": "Capture at the (+3/+2) level of Y_Al in wurtzite AlN, alone and with a neighbouring defect", "what_changes": "the neighbour", "about": "These values are gathered from the members' own records, and the series may have further members that aren't given here. A pair of members is compared in the methods that have both. The methods disagree on it if two put it in opposite orders, each by more than any stated margin, and it's otherwise too close to tell if one is within that margin. Signs are counted likewise. A percentage is null where the mean size is within the margin. Agreement between methods doesn't show that they're right.", "quantities": [{"quantity": "the level above the valence band, in eV", "methods_and_checks": ["DFT, in supercells of 120 to 224 sites, with the screened hybrid HSE06, r²SCAN with 1/ε∞ of exact exchange (DD-r²SCAN), the middle-range hybrid HISS and plain r²SCAN. Each has its own band edges and its own curves, along the line between the two charges' minima. A small v is a vacancy. HSE06's levels passed their lab check, missing 55 measured ones, mostly in Si, Ge and GaN, by 0.13 eV on average (10% of the gap), while HISS's and r²SCAN's failed it. HSE06's differences within a host missed by 0.14 eV, nearly their own mean size, its only three in oxides were about 0.4 eV too shallow, and no gate oxide or silicon nitride was checked."], "members": [{"member": "Y_Al–v_N", "HSE06": 0.84, "DD-r²SCAN": 1.24, "HISS": 1.24, "r²SCAN": 0.24}, {"member": "C_N–Y_Al", "note": "+2 is never the stable charge. Its own record has further notes. In C_N–Y_Al(+3), C has left its site.", "HSE06": 0.72, "DD-r²SCAN": 1.08, "HISS": 1.11, "r²SCAN": 0.09}], "agreement": {"margin": 0.03, "all methods": {"on_each_member's_sign": {"agree": 2, "disagree": 0}, "on_each_pair's_order": {"agree": 1, "disagree": 0}}, "DD-r²SCAN against HSE06": {"on_each_member's_sign": {"agree": 2, "disagree": 0}, "on_each_pair's_order": {"agree": 1, "disagree": 0}, "mean_difference": 0.38, "mean_absolute_difference_as_percent_of_the_mean_size": 48.7, "mean_absolute_difference_in_changes_between_members_as_percent_of_their_mean_size": 33.3}, "HISS against HSE06": {"on_each_member's_sign": {"agree": 2, "disagree": 0}, "on_each_pair's_order": {"agree": 1, "disagree": 0}, "mean_difference": 0.395, "mean_absolute_difference_as_percent_of_the_mean_size": 50.6, "mean_absolute_difference_in_changes_between_members_as_percent_of_their_mean_size": 8.3}, "r²SCAN against HSE06": {"on_each_member's_sign": {"agree": 2, "disagree": 0}, "on_each_pair's_order": {"agree": 1, "disagree": 0}, "mean_difference": -0.615, "mean_absolute_difference_as_percent_of_the_mean_size": 78.8, "mean_absolute_difference_in_changes_between_members_as_percent_of_their_mean_size": 25.0}}}, {"quantity": "the mean of the two charges' relaxation energies, in eV", "methods_and_checks": ["DFT, in supercells of 120 to 224 sites, with the screened hybrid HSE06, r²SCAN with 1/ε∞ of exact exchange (DD-r²SCAN), the middle-range hybrid HISS and plain r²SCAN. Each has its own band edges and its own curves, along the line between the two charges' minima. A small v is a vacancy. These missed their lab check: 20 in HSE06, mostly in GaN, were too large by 0.17 eV on average (53% of their mean), as an offset and not a factor, though changes within a host were good to 28%."], "members": [{"member": "Y_Al–v_N", "HSE06": 1.03, "DD-r²SCAN": 1.07, "HISS": 1.12, "r²SCAN": 0.96}, {"member": "C_N–Y_Al", "note": "+2 is never the stable charge. Its own record has further notes. In C_N–Y_Al(+3), C has left its site.", "HSE06": 1.09, "DD-r²SCAN": 1.17, "HISS": 1.22, "r²SCAN": 0.97}], "agreement": {"margin": 0.03, "all methods": {"on_each_member's_sign": {"agree": 2, "disagree": 0}, "on_each_pair's_order": {"agree": 0, "disagree": 0, "too_close_to_tell": 1}}, "DD-r²SCAN against HSE06": {"on_each_member's_sign": {"agree": 2, "disagree": 0}, "on_each_pair's_order": {"agree": 1, "disagree": 0}, "mean_difference": 0.06, "mean_absolute_difference_as_percent_of_the_mean_size": 5.7, "mean_absolute_difference_in_changes_between_members_as_percent_of_their_mean_size": 66.7}, "HISS against HSE06": {"on_each_member's_sign": {"agree": 2, "disagree": 0}, "on_each_pair's_order": {"agree": 1, "disagree": 0}, "mean_difference": 0.11, "mean_absolute_difference_as_percent_of_the_mean_size": 10.4, "mean_absolute_difference_in_changes_between_members_as_percent_of_their_mean_size": 66.7}, "r²SCAN against HSE06": {"on_each_member's_sign": {"agree": 2, "disagree": 0}, "on_each_pair's_order": {"agree": 0, "disagree": 0, "too_close_to_tell": 1}, "mean_difference": -0.095, "mean_absolute_difference_as_percent_of_the_mean_size": 9.0, "mean_absolute_difference_in_changes_between_members_as_percent_of_their_mean_size": 83.3}}}, {"quantity": "the classical barrier to capturing a hole, in eV, where the level is in the gap and the curves give one under 2.5", "methods_and_checks": ["DFT, in supercells of 120 to 224 sites, with the screened hybrid HSE06, r²SCAN with 1/ε∞ of exact exchange (DD-r²SCAN), the middle-range hybrid HISS and plain r²SCAN. Each has its own band edges and its own curves, along the line between the two charges' minima. A small v is a vacancy. These missed their lab check: half of 16 in HSE06 were 0.12 to 2.3 eV where the measured activation energy is under 0.09, so a high one doesn't show that the real capture is slow."], "members": [{"member": "Y_Al–v_N", "HSE06": 0.01, "DD-r²SCAN": 0.01, "HISS": 0.01, "r²SCAN": 0.13}, {"member": "C_N–Y_Al", "note": "+2 is never the stable charge. Its own record has further notes. In C_N–Y_Al(+3), C has left its site.", "HSE06": 0.04, "DD-r²SCAN": 0.0, "HISS": 0.01}]}]}